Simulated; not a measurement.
{"formula": "HgAl2S4", "space_group": "I-4", "property": "band gap", "method": {"name": "HSE06, without phonons or spin–orbit coupling, but for the values that name the coupling", "program": "dft", "known_error": "In our tests on 150 semiconductors to which it gave 1 to 4 eV, HSE06 missed the measured gap by 0.3 eV on average, and was up to about 1 eV too narrow in ionic ones."}, "notes": ["HSE06's band edges were sought on its k-mesh, at points where the ground state's bands lie at or near their edges, and where its own levels pointed to a narrower gap. So a place that symmetry doesn't fix is usually taken from those bands, and is only rough.", "The change that spin–orbit coupling makes to the gap is from HSE06 made self-consistent with it.", "Coordinates of k are in the reciprocal axes of the conventional cell."], "values": {"band_gap_eV": 3.13, "gap_type": "indirect", "valence_top_at": "near k = (0.1, 0.56, 0)", "conduction_bottom_at": "Γ", "least_direct_gap_eV": 3.23, "least_direct_gap_at": "Γ", "band_gap_with_spin_orbit_eV": 3.13, "least_direct_gap_with_spin_orbit_eV": 3.21}, "structure": {"cell": {"a": 5.581, "c": 10.233}, "sites": [["Hg", "2a", 0, 0, 0], ["Al", "2b", 0, 0, 0.5], ["Al", "2c", 0, 0.5, 0.25], ["S", "8g", 0.2331, 0.2199, 0.6352]], "relaxed_in": "r²SCAN", "starting_structure": "a measured one from the Crystallography Open Database"}, "ground_state": {"method": "r²SCAN", "program": "dft", "energy_above_hull_meV_per_atom": 0, "band_gap_eV": 2.49, "band_gap_with_spin_orbit_eV": 2.49, "magnetic_order": "none"}, "notes_on_the_results": {"notes": ["The remaining notes are on the crystal's structure and ground state.", "An estimate puts this formula's other structure higher. It rests on a stored DFT result in the DFT code's r²SCAN+rVV10, shifted by a fit to the scale of the DFT code's r²SCAN. Only the shift depends on a structure that a learned potential relaxed."]}, "run_times": {"this_property": ["HSE06 single point with band energies, 2 runs (7 atoms, bands at 1 k-point): 8 s (3×3×3 k-mesh) and 10 s (4×4×4 k-mesh) on 16 vCPUs (AMD EPYC).", "HSE06+SOC single point with band energies (7 atoms, 3×3×3 k-mesh, bands at 1 k-point): 44 s on 16 vCPUs (AMD EPYC).", "Together these used 17 vCPU-minutes."]}}